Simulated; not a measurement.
{"formula": "Th2N3H", "space_group": "P3m1", "property": "spin–orbit splittings at the band edges", "method": {"name": "r²SCAN with spin–orbit coupling", "program": "dft", "known_error": "In our tests on 11 semiconductors with no atom heavier than tellurium, r²SCAN's split-off energies were typically 5% under the measured ones (in Carrier and Wei, arXiv:cond-mat/0403409), while its gaps are usually too narrow, and its spin splittings have had only one test against measurement (Sakano et al., arXiv:1205.3005)."}, "notes": ["The bands, and so the gap, were made self-consistent with spin–orbit coupling, with no atom moved.", "The remaining notes are on the crystal's structure and ground state.", "The gap in r²SCAN is typically 20 to 30% too narrow, by our tests."], "structure": {"cell": {"a": 4.016, "c": 6.156}, "sites": [["Th", "1a", 0, 0, 0], ["Th", "1b", "1/3", "2/3", 0.4784], ["N", "1a", 0, 0, 0.3745], ["N", "1b", "1/3", "2/3", 0.0798], ["N", "1c", "2/3", "1/3", 0.7132], ["H", "1c", "2/3", "1/3", 0.8796]], "relaxed_in": "r²SCAN", "starting_structure": "a calculated one from the Materials Project"}, "values": {"r²SCAN_gap_without_the_coupling_eV": 1.78, "r²SCAN_gap_with_the_coupling_eV": 1.68, "valence_top_at": "K", "conduction_bottom_at": "Γ", "valence_spin_splitting_meV": 120, "conduction_spin_splitting_meV": 0, "conduction_spin_splitting_coefficient_α_eV_Å": 0.07}, "ground_state": {"method": "r²SCAN", "program": "dft", "energy_above_hull_meV_per_atom": 24, "magnetic_order": "none"}, "notes_on_the_results": {"notes": ["Without the coupling, neither edge is a threefold level that lies clear of the other bands, so no split-off energy is given.", "Spins at the valence edge: the band's two branches lie 120 meV apart, with their spins along [0 0 1]. The edge is a valley away from the k-points at which time reversal makes them meet, so it has no linear coefficient. Of such points the band comes nearest to the edge at L, 256 meV lower, near which its branches part by 2αk, with α of 0.12 eV Å along [2 1 −2], 0.07 along [0 1 0], and next to nothing at right angles to both.", "Spins at the conduction edge: the band's two branches lie within 1 meV of each other. Near Γ they part by 2αk, with a linear coefficient α of 0.07 eV Å across [0 0 1] and next to nothing along it. The spins circle round the point at right angles to k, in Rashba's pattern. Their component along any one axis makes up at most 50% of their squared length, with each direction of k weighted by its splitting squared. Rashba's pattern makes up 100% of the spins' squared length, with the same weights."]}, "run_times": {"this_property": ["r²SCAN+SOC single point with band energies (6 atoms, 144 k-points, with a search for the band edges over many further k-points): 9 s on 16 vCPUs (Intel Xeon)."]}}